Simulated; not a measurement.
{"formula": "C14H10Ag2N2O9", "space_group": "C2/c", "property": "band gap", "method": {"name": "HSE06, without phonons or spin–orbit coupling, but for the values that name the coupling", "program": "dft", "known_error": "In our tests on 80 compounds of Cu or Ag, HSE06 missed the measured gap by 0.35 eV on average, and was usually too narrow."}, "notes": ["Coordinates of k are in the reciprocal axes of the conventional cell."], "caution": "The crystal's structure or ground state is in some doubt; see the notes after the results.", "values": {"band_gap_eV": 3.34, "gap_type": "indirect, but nearly direct", "valence_top_at": "zone-boundary point k = (0.5, 0.5, 0)", "conduction_bottom_at": "Γ", "least_direct_gap_eV": 3.36, "least_direct_gap_at": "Γ", "band_gap_with_spin_orbit_eV": 3.28}, "structure": {"cell": {"a": 19.416, "b": 6.661, "c": 11.864, "beta": 104.99}, "sites": [["Ag", "4a", 0, 0, 0], ["Ag", "4e", 0, 0.1268, 0.25], ["C", "8f", 0.0724, 0.3867, 0.4892], ["C", "8f", 0.1098, 0.4248, 0.0398], ["C", "8f", 0.1131, 0.3694, 0.1546], ["C", "8f", 0.1425, 0.1864, 0.1978], ["C", "8f", 0.1394, 0.3007, 0.97], ["C", "8f", 0.1696, 0.0633, 0.125], ["C", "8f", 0.17, 0.1186, 0.0124], ["O", "4e", 0, 0.792, 0.25], ["O", "8f", 0.0494, 0.2759, 0.5594], ["O", "8f", 0.0649, 0.3518, 0.3833], ["O", "8f", 0.1969, 0.1809, 0.7673], ["O", "8f", 0.2236, 0.2375, 0.604], ["N", "8f", 0.199, 0.1318, 0.6686], ["H", "8f", -0.0152, 0.2891, 0.8071], ["H", "8f", 0.0926, 0.4676, 0.2107], ["H", "8f", 0.1463, 0.1424, 0.2869], ["H", "8f", 0.1381, 0.3468, 0.8823], ["H", "8f", 0.194, 0.0214, 0.9601]], "relaxed_in": "r²SCAN+rVV10", "starting_structure": "a measured one from the Crystallography Open Database"}, "ground_state": {"method": "r²SCAN+rVV10", "program": "dft", "energy_above_hull_meV_per_atom": 392, "band_gap_eV": 2.17, "magnetic_order": "none"}, "notes_on_the_results": {"notes": ["The gap with spin–orbit coupling is HSE06's, less the 0.06 eV that the coupling takes from the gap in r²SCAN on this structure.", "The remaining notes are on the crystal's structure and ground state.", "Its volume ends 8% smaller and its cell's a ends 8% shorter than in the measured structure from which it began. The calculation leaves out thermal and zero-point expansion."]}, "run_times": {"this_property": ["HSE06 single point with band energies (74 atoms, 16 k-points, bands at 4 k-points): 51 s on 32 vCPUs (AMD EPYC).", "r²SCAN single point, 2 runs (74 atoms): 11 s (16 k-points) and 24 s (72 k-points) on 16 vCPUs (AMD EPYC).", "r²SCAN single point with band energies, 2 runs (74 atoms, 16 k-points): 17 s (bands at 22 k-points) and 29 s (bands at 52 k-points) on 16 vCPUs (AMD EPYC).", "r²SCAN+SOC single point with band energies (74 atoms, 16 k-points, with a search for the band edges over many further k-points): 53 s on 16 vCPUs (AMD EPYC).", "Together these used 63 vCPU-minutes.", "Of these, the runs added for a study of the band edges with spin–orbit coupling (methods run: r²SCAN, r²SCAN+SOC) used 36 vCPU-minutes.", "A calculation may also rest on runs that weren't added for it."]}}